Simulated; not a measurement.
{"material": "AlN with Mg on 8.33% of the cation sites and Ti on 8.33% of the cation sites, as a (0001) film at +1% biaxial strain", "series": ["AlN with 4 Mg on cation sites and 4 Ti on cation sites, in a cell of 48 formula units, as a film: the strain changes", "AlN with 4 X on cation sites and 4 Ti on cation sites, in a cell of 48 formula units, as a film at +1% strain: the element X changes", "AlN with 4 Mg on cation sites and 4 X on cation sites, in a cell of 48 formula units, as a film at +1% strain: the element X changes", "AlN with n Mg on cation sites and n Ti on cation sites, in a cell of 48 formula units, as a film at +1% strain: the number n changes"], "method": "Plane-wave PAW DFT in our DFT code, with static nuclei, in a neutral periodic cell of 48 formula units, Al40Mg4Ti4N48. Structures were searched with the learned potential PET-MAD, which also proposed the steps, and relaxed on r²SCAN+rVV10's forces at the k-point (¼, ¼, ¼). Values in r²SCAN, PBEsol and LDA are each relaxed again in that functional, on its own lattice, and HSE06's are single points on the r²SCAN+rVV10 structures. Energies, gaps and charges are taken on four k-points that include Γ, after a search for lower electronic states, which also tries spin in the main method, and in the others if the gap is narrow. A gap is between the last filled and the first empty level there, a defect's included. The smooth cutoff is centred at 570 eV, or 510 eV in HSE06. The film is a bulk cell with no surfaces, whose plane is held at this strain from the same composition's stress-free wurtzite phase (positive is tensile). Its height is free. The cations are in one fixed quasi-random arrangement. Coordinations are Hoppe's effective ones, with their weighted bond lengths. The layered structure is the wurtzite's own cell, relaxed with each column's mean buckling held at zero, so it needn't be a minimum. Two cells' levels are lined up by the mean electrostatic potential at their N atoms. There is no vibrational, surface or interface energy.", "known_errors": ["The checks against measurements give mean differences, for r²SCAN+rVV10 unless another method is named. Our marks were set beforehand. A value's is in brackets, and changes between compositions or stresses have to be within 50% of their size, with 80% going the right way.", "The lattice constant a, against AlScN and GaScN films: 0.8% off on 13 values (mark 1%); the changes are 31% off; 9 of 9 go the right way. This met our marks.", "The ratio c/a, against AlScN, AlBN, GaScN and ZnMgO films: 0.9% off on 20 values (mark 1.5%); the changes are 33% off; 12 of 12 go the right way. This met our marks.", "The HSE06 gap, against AlScN, AlBN, AlYN and ZnMgO films: 12% off on 13 values (mark 10%); the changes are 39% off; 7 of 8 go the right way. This missed our marks.", "The dopant's share past which rock salt is lower than wurtzite, against where it first appears in films: 33% off on 4 values (mark 25%). This missed our marks. It's 49% against 35 to 40% in AlScN, 37% against 58% in ZnMgO, and 19% against 30% in AlCrN.", "Other dopants weren't checked, nor the effects of vacancies or strain.", "VASP's r²SCAN+rVV10 differs by 1% on 7 energies (of 339 meV per formula unit on average).", "In undoped crystals, on 33 energies (of 350 meV per formula unit on average), the differences from the RPA are 3% for r²SCAN+rVV10, 5% for r²SCAN, 9% for PBEsol, 6% for LDA and 4% for HSE06.", "A doped cell's stress-free phases are searched twice, the second time harder. So a lower form may remain.", "Another quasi-random arrangement of the dopants changed 36 energies between phases by 5% on average, and 27 meV per formula unit at most."], "energy_over_the_wurtzite_phase_meV_per_formula_unit": {"layered hexagonal (held flat)": {"r²SCAN+rVV10": 248.1, "r²SCAN": 256.1, "PBEsol": 215.0, "LDA": 213.0, "HSE06": 246.7, "methods_agree_on_the_sign": "yes"}}, "lowest_of_these": {"r²SCAN+rVV10": "wurtzite", "r²SCAN": "wurtzite", "PBEsol": "wurtzite", "LDA": "wurtzite", "HSE06": "wurtzite"}, "changes": {"from": "AlN with Mg on 8.33% of the cation sites and Ti on 8.33% of the cation sites, as a (0001) film at 0% biaxial strain", "the layered hexagonal (held flat) phase's energy over the wurtzite phase's, in meV per formula unit": {"r²SCAN+rVV10": -70.6, "r²SCAN": -69.4, "PBEsol": -68.0, "LDA": -70.9, "HSE06": -69.4, "methods_agree_on_the_sign": "yes"}, "the wurtzite phase's gap, in eV": {"r²SCAN+rVV10": -0.06, "r²SCAN": -0.06, "PBEsol": -0.06, "LDA": -0.06, "HSE06": -0.06, "methods_agree_on_the_sign": "yes"}, "the wurtzite phase's last filled and first empty levels, in eV": {"HSE06": [0.09, 0.03]}}, "phases": {"wurtzite": {"search": "PET-MAD relaxed 17 starts, of which 17 kept this phase, and r²SCAN+rVV10 refined 1.", "r²SCAN+rVV10": {"a_A": 3.178, "c_A": 4.941, "c_over_a": 1.554, "mean_u": 0.3884, "least_and_most_buckling_of_a_column_A": [0.41, 0.61], "volume_per_cation_site_A3": 21.61, "by_element": {"Al": {"coordination": 4.0, "bond_A": 1.899, "bader_charge_e": 2.5}, "Mg": {"coordination": 4.0, "bond_A": 2.055, "bader_charge_e": 1.7}, "Ti": {"coordination": 3.9, "bond_A": 1.931, "bader_charge_e": 2.05}, "N": {"coordination": 3.9, "bond_A": 1.91, "bader_charge_e": -2.39}}, "mean_stress_in_the_plane_GPa": 4.1}, "r²SCAN": {"a_A": 3.182, "c_A": 4.95}, "PBEsol": {"a_A": 3.187, "c_A": 4.942}, "LDA": {"a_A": 3.162, "c_A": 4.899}, "gap_eV": {"r²SCAN+rVV10": 2.22, "r²SCAN": 2.22, "PBEsol": 1.92, "LDA": 1.91, "HSE06": 3.15}}, "layered hexagonal (held flat)": {"r²SCAN+rVV10": {"a_A": 3.178, "c_A": 4.355, "c_over_a": 1.37, "mean_u": 0.5, "least_and_most_buckling_of_a_column_A": [0.0, 0.0], "volume_per_cation_site_A3": 19.05, "by_element": {"Al": {"coordination": 3.8, "bond_A": 1.861, "bader_charge_e": 2.53}, "Mg": {"coordination": 4.2, "bond_A": 1.99, "bader_charge_e": 1.7}, "Ti": {"coordination": 4.2, "bond_A": 1.917, "bader_charge_e": 2.05}, "N": {"coordination": 3.9, "bond_A": 1.873, "bader_charge_e": -2.42}}, "mean_stress_in_the_plane_GPa": -24.3}, "r²SCAN": {"a_A": 3.182, "c_A": 4.367}, "PBEsol": {"a_A": 3.187, "c_A": 4.354}, "LDA": {"a_A": 3.162, "c_A": 4.307}, "gap_eV": {"r²SCAN+rVV10": 1.32, "r²SCAN": 1.33, "PBEsol": 1.04, "LDA": 1.01, "HSE06": 2.22}, "last_filled_and_first_empty_levels'_shifts_from_the_wurtzite_phase_eV": {"HSE06": [1.05, 0.12]}}}, "r²SCAN+rVV10_structure_of_the_wurtzite_phase": {"cell_A": [[9.535, 0.0, 0.0], [0.0, 11.011, 0.0], [0.0, 0.0, 9.881]], "fractional_positions": {"Al": "0.9997 0.9991 0.9993; 0.1668 0.2478 0.9983; 0.0026 0.1638 0.2512; 0.1637 0.4101 0.2509; 0.9997 0.9990 0.5023; 0.1662 0.2465 0.5029; 0.9992 0.1662 0.7506; 0.1638 0.4129 0.7495; 0.0028 0.5006 0.9957; 0.1642 0.7524 0.9972; 0.0004 0.6680 0.2541; 0.1643 0.9216 0.2521; 0.9985 0.5011 0.5052; 0.1599 0.7558 0.5042; 0.9998 0.6682 0.7502; 0.1653 0.9187 0.7522; 0.3332 0.9987 0.9977; 0.5009 0.2508 0.9995; 0.3327 0.1673 0.2502; 0.4995 0.4088 0.2498; 0.4996 0.2449 0.5032; 0.3346 0.1623 0.7517; 0.3325 0.4969 0.0026; 0.4991 0.7518 0.9944; 0.5028 0.9255 0.2541; 0.5039 0.7562 0.5037; 0.4989 0.9175 0.7517; 0.8325 0.2493 0.9952; 0.6647 0.1627 0.2525; 0.6681 0.9988 0.5029; 0.8335 0.2458 0.5027; 0.6654 0.1665 0.7510; 0.8343 0.4172 0.7521; 0.6642 0.4993 0.9934; 0.8372 0.7517 0.9957; 0.8334 0.9226 0.2534; 0.6697 0.4998 0.5051; 0.8367 0.7531 0.5037; 0.6703 0.6691 0.7503; 0.8359 0.9172 0.7516", "Mg": "0.3322 0.0011 0.4995; 0.5013 0.4129 0.7477; 0.3324 0.6697 0.7519; 0.6674 0.0006 0.9948", "Ti": "0.3304 0.6687 0.2368; 0.3309 0.4980 0.4943; 0.8356 0.4141 0.2449; 0.6693 0.6696 0.2459", "N": "0.9989 0.0016 0.1924; 0.1642 0.2491 0.1911; 0.9992 0.1662 0.4430; 0.1574 0.4144 0.4418; 0.9994 0.0029 0.6937; 0.1653 0.2481 0.6950; 0.9993 0.1670 0.9437; 0.1672 0.4158 0.9439; 0.0039 0.5018 0.1923; 0.1606 0.7527 0.1937; 0.9982 0.6639 0.4439; 0.1535 0.9124 0.4385; 0.9999 0.4994 0.6958; 0.1546 0.7564 0.6925; 0.0011 0.6647 0.9445; 0.1649 0.9168 0.9470; 0.3326 0.0005 0.1949; 0.5016 0.2472 0.1940; 0.3317 0.1807 0.4377; 0.5076 0.4157 0.4434; 0.3310 0.9981 0.7060; 0.4991 0.2367 0.6900; 0.3333 0.1676 0.9465; 0.4974 0.4188 0.9577; 0.3309 0.4939 0.2032; 0.5023 0.7553 0.1936; 0.3326 0.6727 0.4372; 0.5116 0.9129 0.4411; 0.3199 0.4946 0.6780; 0.5125 0.7534 0.6910; 0.3314 0.6639 0.9689; 0.4894 0.9102 0.9420; 0.6691 0.0009 0.2028; 0.8344 0.2477 0.1933; 0.6687 0.1668 0.4443; 0.8346 0.4154 0.4396; 0.6698 0.0000 0.6968; 0.8344 0.2522 0.6935; 0.6670 0.1801 0.9400; 0.8351 0.4186 0.9484; 0.6640 0.4985 0.1932; 0.8378 0.7521 0.1937; 0.6698 0.6654 0.4390; 0.8348 0.9161 0.4455; 0.6798 0.5064 0.6921; 0.8350 0.7503 0.6938; 0.6681 0.6668 0.9484; 0.8461 0.9104 0.9403"}}, "run_times": ["one phase's search with PET-MAD, and its r²SCAN+rVV10 relaxations in our DFT code, 2 runs (96 atoms): 142 to 218 s each on 4 vCPUs (AMD EPYC).", "one phase's r²SCAN+rVV10 relaxations in our DFT code as a clamped film, with starts and steps from PET-MAD (96 atoms): 185 s on 8 vCPUs (Intel Xeon).", "one route's r²SCAN+rVV10 relaxations and elastic bands in our DFT code, with starts and steps from PET-MAD (96 atoms): 554 s on 8 vCPUs (AMD EPYC 9755).", "r²SCAN+rVV10 single points in our DFT code, with a search for lower electronic states and Bader charges (96 atoms): 370 s on 8 vCPUs (AMD EPYC 9755).", "the phases, bands and saddle relaxed again in r²SCAN, in our DFT code, with steps from PET-MAD (96 atoms): 355 s on 8 vCPUs (AMD EPYC 9755).", "r²SCAN single points in our DFT code, with a search for lower electronic states (96 atoms): 260 s on 8 vCPUs (AMD EPYC 9755).", "the phases, bands and saddle relaxed again in PBEsol, in our DFT code, with steps from PET-MAD (96 atoms): 258 s on 8 vCPUs (AMD EPYC 9755).", "PBEsol single points in our DFT code, with a search for lower electronic states (96 atoms): 42 s on 8 vCPUs (AMD EPYC 9755).", "the phases, bands and saddle relaxed again in LDA, in our DFT code, with steps from PET-MAD (96 atoms): 225 s on 8 vCPUs (AMD EPYC 9755).", "LDA single points in our DFT code, with a search for lower electronic states (96 atoms): 40 s on 8 vCPUs (AMD EPYC 9755).", "HSE06 single points in our DFT code, with a search for lower electronic states (96 atoms): 28 s on one H100."]}